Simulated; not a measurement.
{"formula": "Na2Si3O7·H2O", "space_group": "P2_1/c", "property": "electric field gradients and quadrupole couplings", "method": {"name": "r²SCAN", "program": "dft", "known_error": "In our tests on 74 crystals, 83 quadrupole couplings of various elements lay typically 10% from the measured ones, and within 25% four times in five, though small ones can be far off."}, "notes": ["The gradients are for atoms at rest. Vzz is the tensor's principal value of largest size. A coupling is the size of eQVzz/h, for the isotope's tabulated quadrupole moment Q (Stone, IAEA, INDC(NDS)-0833, 2021). A site's number counts its element's sites in the structure's order.", "Our tests had no ²H. Where water or a CH₃, NH₃ or NH₄ group turns, a measured coupling is an average, and can be far smaller.", "The remaining notes are on the crystal's structure and ground state.", "The gap in r²SCAN is typically 20 to 30% too narrow, by our tests."], "caution": "Some of these results are doubtful; see the notes after them.", "values": {"sites": {"Na1": {"Vzz_1e21_V_per_m2": 1.24, "asymmetry": 0.79, "Vzz_axis": "at 75° to its shortest bond (to O)", "isotope": "23Na", "quadrupole_coupling_size_MHz": 3.12, "highest_NQR_line_MHz": 1.71}, "Na2": {"Vzz_1e21_V_per_m2": -1.1, "asymmetry": 0.41, "Vzz_axis": "at 39° to its shortest bond (to O)", "isotope": "23Na", "quadrupole_coupling_size_MHz": 2.76, "highest_NQR_line_MHz": 1.42}, "H1": {"Vzz_1e21_V_per_m2": 4.43, "asymmetry": 0.09, "isotope": "2H", "quadrupole_coupling_size_MHz": 0.306, "highest_NQR_line_MHz": 0.237}, "H2": {"Vzz_1e21_V_per_m2": 2.48, "asymmetry": 0.18, "isotope": "2H", "quadrupole_coupling_size_MHz": 0.171, "highest_NQR_line_MHz": 0.136}, "Si1": {"Vzz_1e21_V_per_m2": 0.62, "asymmetry": 0.96}, "Si2": {"Vzz_1e21_V_per_m2": -4.86, "asymmetry": 0.15}, "Si3": {"Vzz_1e21_V_per_m2": -3.5, "asymmetry": 0.22}, "O1": {"Vzz_1e21_V_per_m2": 8.38, "asymmetry": 0.28, "isotope": "17O", "quadrupole_coupling_size_MHz": 5.19, "highest_NQR_line_MHz": 1.53}, "O2": {"Vzz_1e21_V_per_m2": -13.3, "asymmetry": 0.95, "isotope": "17O", "quadrupole_coupling_size_MHz": 8.21, "highest_NQR_line_MHz": 2.19}, "O3": {"Vzz_1e21_V_per_m2": 4.05, "asymmetry": 0.17, "isotope": "17O", "quadrupole_coupling_size_MHz": 2.51, "highest_NQR_line_MHz": 0.747}, "O4": {"Vzz_1e21_V_per_m2": 8.81, "asymmetry": 0.21, "isotope": "17O", "quadrupole_coupling_size_MHz": 5.45, "highest_NQR_line_MHz": 1.62}, "O5": {"Vzz_1e21_V_per_m2": 7.9, "asymmetry": 0.47, "isotope": "17O", "quadrupole_coupling_size_MHz": 4.89, "highest_NQR_line_MHz": 1.41}, "O6": {"Vzz_1e21_V_per_m2": 4.13, "asymmetry": 0.22, "isotope": "17O", "quadrupole_coupling_size_MHz": 2.56, "highest_NQR_line_MHz": 0.759}, "O7": {"Vzz_1e21_V_per_m2": 8.3, "asymmetry": 0.24, "isotope": "17O", "quadrupole_coupling_size_MHz": 5.14, "highest_NQR_line_MHz": 1.52}, "O8": {"Vzz_1e21_V_per_m2": 7.69, "asymmetry": 0.46, "isotope": "17O", "quadrupole_coupling_size_MHz": 4.76, "highest_NQR_line_MHz": 1.37}}}, "structure": {"cell": {"a": 7.302, "b": 12.73, "c": 9.066, "beta": 119.16}, "sites": [["Na", "4e", 0.1471, 0.1684, 0.4946], ["Na", "4e", 0.2955, 0.5777, 0.9643], ["H", "4e", 0.1951, 0.0935, 0.8221], ["H", "4e", 0.1526, 0.0004, 0.6996], ["Si", "4e", 0.2211, 0.6305, 0.5635], ["Si", "4e", 0.2555, 0.1028, 0.179], ["Si", "4e", 0.3571, 0.696, 0.3103], ["O", "4e", 0.0232, 0.1565, 0.0625], ["O", "4e", 0.1138, 0.0756, 0.7044], ["O", "4e", 0.2054, 0.6172, 0.1699], ["O", "4e", 0.2599, 0.5056, 0.5814], ["O", "4e", 0.2912, 0.6805, 0.7489], ["O", "4e", 0.3217, 0.0869, 0.3701], ["O", "4e", 0.3581, 0.6878, 0.4909], ["O", "4e", 0.3959, 0.1874, 0.1392]], "relaxed_in": "r²SCAN", "starting_structure": "a measured one from the Crystallography Open Database"}, "ground_state": {"method": "r²SCAN", "program": "dft", "energy_above_hull_meV_per_atom": 5, "magnetic_order": "none"}, "notes_on_the_results": {"notes": ["Where the asymmetry is near 1, Vzz's sign and axis say little."]}, "run_times": {"this_property": ["r²SCAN single point with electric field gradients (60 atoms, 60 k-points): 35 s on 16 vCPUs (Intel Xeon)."]}}